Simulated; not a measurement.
{"formula": "CaYAsSe", "space_group": "R3m", "property": "lattice thermal conductivity", "of": {"temperature_K": 600}, "method": {"name": "the phonons' Boltzmann equation with three-phonon, four-phonon and isotope scattering, and wave-like tunnelling between branches, on forces from r²SCAN+rVV10", "program": "The DFT code, phono3py 4.13 and FourPhonon 1.3, with our own scripts for the force constants", "known_error": "In our test of r²SCAN near 300 K on 44 crystals that are bonded in three dimensions, it lay typically 13% above single crystals' measured values and 50% above polycrystals', and one in ten was off by a factor of 2."}, "notes": ["The crystal is taken as perfectly ordered, and any mixing of its elements on one kind of site, as in a solid solution, would usually lower the conductivity, and greatly if their masses differ widely.", "The conductivity is a mean over directions, for the perfect lattice as it is at 0 K, whether or not that survives to this temperature.", "The force constants were fitted to the forces in 150 randomly displaced supercells, with Born charges found by perturbation theory with r²SCAN.", "The strongest bonds set the cubic forces' share, which says little of a loosely held atom.", "The carriers' medians are weighted by the heat that each mode carries, and that of the free path needn't be the product of the other two. These medians follow whichever modes still carry the heat, so more scattering can raise them.", "Branches are counted from the lowest at each wavevector.", "The phonons' mesh has 3,249 wavevectors, and a listed mode's share of the heat is that of all its equivalent wavevectors together. The modes nearest Γ also stand for the longer waves that the mesh misses, so their shares, and those of the lowest frequencies, depend on the mesh. The four-phonon rates are sampled at random, so the lifetime and share of a mode that is scattered mostly that way can be far off.", "Tunnelling between branches is in the conductivity, and is left out of the shares of the heat and of the medians.", "Wavevectors q are in the reciprocal axes of the conventional cell."], "caution": "The crystal's structure or ground state is in some doubt; see the notes after the results.", "structure": {"cell": {"a": 4.145, "c": 20.466}, "sites": [["Ca", "3a", 0, 0, 0], ["Y", "3a", 0, 0, 0.4921], ["As", "3a", 0, 0, 0.7506], ["Se", "3a", 0, 0, 0.2446]], "relaxed_in": "r²SCAN+rVV10", "starting_structure": "a calculated one from the Alexandria database"}, "values": {"conductivity_W_per_m_K": 4.4, "conductivity_by_axis_W_per_m_K": {"a": 4.9, "b": 4.9, "c": 3.3}, "isotopically_pure_conductivity_W_per_m_K": 4.5, "conductivity_in_100_nm_grains_W_per_m_K": 3.5, "conductivity_by_axis_within_one_100_nm_grain_W_per_m_K": {"a": 4.0, "b": 4.0, "c": 2.5}, "frequency_below_which_heat_is_carried_in_100_nm_grains_cm-1": {"50%": 87, "90%": 143}, "percent_of_heat_by_the_lowest_three_branches_in_100_nm_grains": 80, "lattice_thermal_diffusivity_mm2_per_s": 2.7, "isochoric_heat_capacity_MJ_per_m3_K": 1.61, "heat_carriers": {"median_free_path_nm": 16, "median_speed_km_per_s": 2.2, "median_lifetime_ps": 7.2, "percent_of_heat_capacity_that_carries_half_the_heat": 5.0}, "frequency_below_which_heat_is_carried_cm-1": {"50%": 82, "90%": 136}, "percent_of_heat_by_frequency_cm-1": {"0 to 40": 16, "40 to 60": 14, "60 to 80": 18, "80 to 100": 23, "100 to 120": 14, "120 to 140": 6, "140 to 160": 3, "160 to 180": 2, "over 180": 4}, "percent_of_heat_by_branch": {"1": 36, "2": 24, "3": 23, "4": 4, "5": 4, "6": 1, "7 to 12": 7}, "modes_that_carry_the_most_heat": [{"branch": 1, "at": "q = (1/19, 1/19, 0)", "equivalent_wavevectors": 6, "frequency_cm-1": 24, "speed_km_per_s": 2.8, "lifetime_ps": 86, "percent_of_heat": 1.6}, {"branch": 1, "at": "q = (0, 1/19, 1/3)", "equivalent_wavevectors": 6, "frequency_cm-1": 21, "speed_km_per_s": 2.9, "lifetime_ps": 66, "percent_of_heat": 1.5}, {"branch": 2, "at": "q = (1/19, 0, 1/3)", "equivalent_wavevectors": 6, "frequency_cm-1": 21, "speed_km_per_s": 2.9, "lifetime_ps": 54, "percent_of_heat": 1.3}, {"branch": 3, "at": "q = (1/19, 0, 0)", "equivalent_wavevectors": 6, "frequency_cm-1": 25, "speed_km_per_s": 5.2, "lifetime_ps": 15, "percent_of_heat": 1.2}, {"branch": 1, "at": "q = (1/19, 0, 1/3)", "equivalent_wavevectors": 6, "frequency_cm-1": 20, "speed_km_per_s": 2.7, "lifetime_ps": 58, "percent_of_heat": 1.2}, {"branch": 1, "at": "q = (1/19, 1/19, 2/3)", "equivalent_wavevectors": 12, "frequency_cm-1": 38, "speed_km_per_s": 2.5, "lifetime_ps": 43, "percent_of_heat": 1.1}, {"branch": 3, "at": "q = (0, 0, 1/3)", "equivalent_wavevectors": 2, "frequency_cm-1": 26, "speed_km_per_s": 4.8, "lifetime_ps": 37, "percent_of_heat": 1.1}, {"branch": 1, "at": "q = (2/19, 1/19, 1/3)", "equivalent_wavevectors": 12, "frequency_cm-1": 38, "speed_km_per_s": 2.5, "lifetime_ps": 32, "percent_of_heat": 0.8}], "heat_capacity_weighted_anharmonic_linewidth_percent_of_frequency": 1.6, "cubic_forces_at_classical_thermal_displacements_percent_of_harmonic": 24, "four_phonon_percent_of_heat_carrying_phonons_scattering": 16, "tunnelling_percent_of_conductivity": 3}, "ground_state": {"method": "r²SCAN+rVV10", "program": "dft", "energy_above_hull_meV_per_atom": 79, "magnetic_order": "none"}, "notes_on_the_results": {"notes": ["The conductivity would be 28% higher without four-phonon scattering, and unchanged in the relaxation-time approximation.", "Our own correction for the longest sound waves, which phono3py's mesh samples poorly, gives 4% of the conductivity.", "The grains' walls are taken to scatter every phonon. The conductivity in grains includes 0.12 W/(m K) of tunnelling, which was calculated again with the walls' scattering added to the modes' widths. The values by axis within one grain include tunnelling.", "By the fitted force constants, the lowest optical mode at Γ is 124 cm⁻¹, moving the atoms mostly perpendicular to c, with 57% of its kinetic energy on Se and 34% on Y; and the lowest mode of the waves that double the cell, at q = (0, 0, 3/2), is 63 cm⁻¹, moving the atoms mostly perpendicular to c, with 53% of its kinetic energy on Y, 31% on As and 12% on Se. A mode can be low because its atoms are heavy, so these shares needn't show which atom is held most loosely.", "A separate calculation of its harmonic spectrum, by frozen waves, found no imaginary mode at its own wavevectors.", "The remaining notes are on the crystal's structure and ground state.", "At its size, the gap in r²SCAN+rVV10 is typically 20 to 40% too narrow, by our tests, and can be under half the real one."]}, "run_times": {"this_property": ["Drawing of randomly displaced supercells: 1 s on 4 vCPUs (AMD EPYC).", "r²SCAN+rVV10 single point, 62 runs: from 6 s (32 atoms, 2×2×2 k-mesh) to 34 s (32 atoms, 24 k-points) on 16 vCPUs, summing to 14 min.", "r²SCAN+rVV10 single point, 92 runs: from 10 s (16 atoms, 2×2×2 k-mesh) to 50 s (20 atoms, 18 k-points) on 4 vCPUs (Intel Xeon), summing to 38 min.", "r²SCAN DFPT permittivity and Born charges with their ground state (4 atoms, 196 k-points, further k-points of its own for the field's response): 60 s on 4 vCPUs (Intel Xeon).", "phono3py and FourPhonon, phonon Boltzmann transport with three-phonon scattering and randomly sampled four-phonon processes, after a fit of force constants to given forces (4 atoms, 3,249 three-phonon q-points): 2.5 min on 16 vCPUs (AMD EPYC).", "Together these used 6.9 vCPU-hours."]}}